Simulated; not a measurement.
{"formula": "CsTaB2O6", "space_group": "Pmn2_1", "property": "point defect", "of": {"defect": "Cs vacancy"}, "method": {"name": "HSE06 supercell at one k-point, with the atoms held where r²SCAN left them after a search in PBEsol, and corrected for its size", "program": "VASP 6.6.1, with our DFT code for the band gap and the permittivities, and pydefect 0.10.1 for the correction", "known_error": "This sort of defect wasn't checked systematically, but donors' levels deeper than 0.1 eV were 0.3 eV from measured ones on average, and anion vacancies' 0.5 eV; it binds localised holes less deeply than our study in r²SCAN, by up to 2 eV in the widest gaps."}, "notes": ["Charges from +1 to −1 were calculated, in a supercell of 80 atoms whose images lie 10.9 Å apart. There, at one mean-value k-point, away from Γ, VASP relaxed five defect structures with PBEsol, and then, with r²SCAN, the best at each charge that the defect held. A relaxation stops, often at its first step in the second functional, once it is predicted to gain under 4 meV more in the first or 8 meV in the second, and that gain is counted. One that runs out of steps may have up to 50 meV left. The size correction (after Kumagai and Oba) uses a static permittivity of 10 to 22 by axis.", "In such a compound of Ta, HSE06's gap may be too wide as well as too narrow, and the levels' depths err with it.", "The remaining notes are on the crystal's structure and ground state.", "In a wide-gap oxide of Ti, V, Nb, Ta, Mo or W, the gap in r²SCAN is typically 0 to 15% below the measured edge of absorption, by our tests."], "values": {"host_band_gap_eV": 4.94, "stable_charges": [0, -1], "further_charges_may_be_stable": true, "transition_levels": [{"charges": "0/-1", "above_valence_band_eV": 0.95, "below_conduction_band_eV": 3.99}]}, "structure": {"cell": {"a": 7.606, "b": 3.91, "c": 9.834}, "sites": [["Cs", "2a", 0, -0.0164, 0], ["Ta", "2a", 0, 0.5592, 0.3852], ["B", "4b", 0.1626, 0.4938, 0.6741], ["O", "2a", 0, 0.0382, 0.3827], ["O", "2a", 0, 0.4806, 0.7402], ["O", "4b", 0.1756, 0.5334, 0.5378], ["O", "4b", 0.1914, 0.5368, 0.2517]], "relaxed_in": "r²SCAN", "starting_structure": "a measured one from the Crystallography Open Database"}, "ground_state": {"method": "r²SCAN", "program": "our DFT code", "energy_above_hull_meV_per_atom": 0, "magnetic_order": "none"}, "notes_on_the_results": {"notes": ["VASP then ran HSE06 on two of the defect's structures and on the perfect cell, with the atoms held. Those are the states that were stable in r²SCAN or might become so, and the hybrid hasn't tested any other charge. The valence-band top is the perfect cell's highest level, moved by r²SCAN's step from its k-point to the true top, and the gap of 4.9 eV is HSE06's by our DFT code. These values leave out spin–orbit coupling, which narrows the ground state's gap by 0.05 eV.", "As the Fermi level rises through the gap, the defect's charge goes from 0 to −1. (0/−1) lies 0.95 eV above the valence-band top and 3.99 eV below the conduction-band bottom. No positive state was found to be stable in the gap (but no starting structure put a second hole into the first one's distortion).", "Counting from the valence-band top, the study from r²SCAN's energies, in the same gap, has (0/−1) at 1.31 eV. That study's energy at a charge of 0 isn't plain r²SCAN's, whose self-interaction tends to spread a carrier. The trapped hole's energy is taken from its orbital, as calculated in the same structure without that carrier.", "At a charge of −1, its 11 nearest O (at first 3.13 to 3.77 Å away) move about 0.05 Å outwards, and its 4 nearest B (at first 3.61 to 3.70 Å away) move by under 0.05 Å on average. At a charge of 0, with one unpaired electron and 76% of the atoms' spin on one O, its 11 nearest O (at first 3.13 to 3.77 Å away) move by up to 0.2 Å outwards and 0.2 Å inwards, and its 4 nearest B (at first 3.61 to 3.70 Å away) move by under 0.05 Å on average.", "With self-interaction taken out, the study in r²SCAN traps a hole 1.31 eV from the valence-band top, at a charge of 0. Methods can differ by half an eV or more on such a carrier, even on one structure."]}, "run_times": {"this_property": ["Our DFT code, r²SCAN single point (20 atoms, 36 k-points): 14 s on 4 vCPUs (AMD EPYC).", "Our DFT code, HSE06 single point with band energies (20 atoms, 20 k-points, bands at 3 k-points): 68 s on 16 vCPUs (AMD EPYC).", "Our DFT code, r²SCAN single point with band energies (20 atoms, 72 k-points, bands at 4 k-points): 21 s on 4 vCPUs (AMD EPYC).", "Our DFT code, r²SCAN DFPT Γ-point phonons, permittivity and Born charges with their ground state (20 atoms, 36 k-points, further k-points of its own for the field's response): 64 s on 16 vCPUs (AMD EPYC).", "pydefect, finite-size charge corrections, 15 runs: 2 to 5 s each on 4 vCPUs (AMD EPYC), summing to 41 s.", "Its runs, timed or not, include those on the perfect crystal, and the semilocal search for the defect's structures."]}}